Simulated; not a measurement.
{"formula": "VO(PO4)", "space_group": "Cc", "property": "Raman spectrum", "method": {"name": "harmonic modes at Γ, from force constants, Born charges and Raman tensors by perturbation theory in r²SCAN, with Placzek's formula for a powder's areas at 532 nm and 300 K, off resonance", "program": "The DFT code, with our own scripts for the modes, their symmetries and their areas", "known_error": "In our tests on 40 insulators, half of 110 measured Raman lines were met within 1.4%, and nine in ten within 7%; the line of largest area was the one that is measured strongest in 8 of 10 crystals (whose spectra we took from memory), and no efficiency was set against a measured one."}, "notes": ["Strongest means of largest area. Widths aren't calculated, and a narrow line may stand taller.", "Only a few kinds of bond are examined in naming a mode's motion, so it may also stretch others.", "Stability away from Γ wasn't calculated.", "The remaining notes are on the crystal's structure and ground state.", "In our tests on thirteen oxides of pentavalent V, the gap in r²SCAN was from 13% narrower than the measured one to 30% wider, and more often wider."], "caution": "Some of these results are doubtful; see the notes after them.", "values": {"lines_allowed_by_symmetry": 39, "strongest_line_cm-1": 1010, "strongest_line_percent_of_area": 20, "strongest_line_efficiency_1e-9_per_cm_per_sr": 630, "total_efficiency_1e-9_per_cm_per_sr": 3200, "lines": [{"frequency_cm-1": 107, "symmetry": "A″", "area_percent_of_strongest": 2, "kinetic_energy_and_motion": "O 89%"}, {"frequency_cm-1": 130, "symmetry": "A″", "area_percent_of_strongest": 4, "kinetic_energy_and_motion": "O 81%"}, {"frequency_cm-1": 150, "symmetry": "A′", "area_percent_of_strongest": 5, "kinetic_energy_and_motion": "O 60%, V 37%"}, {"frequency_cm-1": 156, "symmetry": "A″", "area_percent_of_strongest": 2, "kinetic_energy_and_motion": "O 67%, V 28%"}, {"frequency_cm-1": 165, "symmetry": "A′", "area_percent_of_strongest": 3, "kinetic_energy_and_motion": "O 87%"}, {"frequency_cm-1": 193, "symmetry": "A″", "area_percent_of_strongest": 7, "kinetic_energy_and_motion": "O 76%, V 16%"}, {"frequency_cm-1": 224, "symmetry": "A″", "area_percent_of_strongest": 3, "kinetic_energy_and_motion": "O 66%, V 31%"}, {"frequency_cm-1": 232, "symmetry": "A′", "area_percent_of_strongest": 7, "kinetic_energy_and_motion": "O 88%"}, {"frequency_cm-1": 246, "symmetry": "A′", "area_percent_of_strongest": 17, "kinetic_energy_and_motion": "O 88%"}, {"frequency_cm-1": 289, "symmetry": "A″", "area_percent_of_strongest": 6, "kinetic_energy_and_motion": "O 57%, V 42%"}, {"frequency_cm-1": 292, "symmetry": "A′", "area_percent_of_strongest": 11, "kinetic_energy_and_motion": "O 81%"}, {"frequency_cm-1": 298, "symmetry": "A′", "area_percent_of_strongest": 26, "kinetic_energy_and_motion": "O 74%, V 16%"}, {"frequency_cm-1": 312, "symmetry": "A″", "area_percent_of_strongest": 12, "kinetic_energy_and_motion": "O 84%"}, {"frequency_cm-1": 329, "symmetry": "A′", "area_percent_of_strongest": 13, "kinetic_energy_and_motion": "O 57%, V 41%"}, {"frequency_cm-1": 340, "symmetry": "A″", "area_percent_of_strongest": 10, "kinetic_energy_and_motion": "O 89%"}, {"frequency_cm-1": 351, "symmetry": "A′", "area_percent_of_strongest": 12, "kinetic_energy_and_motion": "O 59%, V 34%"}, {"frequency_cm-1": 366, "symmetry": "A′", "area_percent_of_strongest": 8, "kinetic_energy_and_motion": "O 76%"}, {"frequency_cm-1": 378, "symmetry": "A″", "area_percent_of_strongest": 2, "kinetic_energy_and_motion": "O 81%"}, {"frequency_cm-1": 426, "symmetry": "A′", "area_percent_of_strongest": 9, "kinetic_energy_and_motion": "O 94%"}, {"frequency_cm-1": 429, "symmetry": "A″", "area_percent_of_strongest": 15, "kinetic_energy_and_motion": "O 79%"}, {"frequency_cm-1": 450, "symmetry": "A′", "area_percent_of_strongest": 28, "kinetic_energy_and_motion": "O 96%"}, {"frequency_cm-1": 458, "symmetry": "A″", "area_percent_of_strongest": 3, "kinetic_energy_and_motion": "O 55%, V 42%"}, {"frequency_cm-1": 470, "symmetry": "A″", "area_percent_of_strongest": 1, "kinetic_energy_and_motion": "O 80%, V 17%"}, {"frequency_cm-1": 545, "symmetry": "A″", "area_percent_of_strongest": 8, "kinetic_energy_and_motion": "O 61%, P 39%"}, {"frequency_cm-1": 567, "symmetry": "A′", "area_percent_of_strongest": 2, "kinetic_energy_and_motion": "O 46%, P 34%, V 20%"}, {"frequency_cm-1": 589, "symmetry": "A′", "area_percent_of_strongest": 5, "kinetic_energy_and_motion": "O 73%, P 24%"}, {"frequency_cm-1": 614, "symmetry": "A″", "area_percent_of_strongest": 12, "kinetic_energy_and_motion": "O 63%, P 29%"}, {"frequency_cm-1": 634, "symmetry": "A′", "area_percent_of_strongest": 8, "kinetic_energy_and_motion": "O 60%, P 25%"}, {"frequency_cm-1": 640, "symmetry": "A″", "area_percent_of_strongest": 3, "kinetic_energy_and_motion": "O 64%, P 28%"}, {"frequency_cm-1": 927, "symmetry": "A′", "area_percent_of_strongest": 23, "kinetic_energy_and_motion": "O 62%, P 37%; stretches P–O"}, {"frequency_cm-1": 939, "symmetry": "A″", "area_percent_of_strongest": 13, "kinetic_energy_and_motion": "O 62%, P 37%; stretches P–O"}, {"frequency_cm-1": 977, "symmetry": "A′", "area_percent_of_strongest": 34, "kinetic_energy_and_motion": "O 64%, P 35%; stretches P–O"}, {"frequency_cm-1": 988, "symmetry": "A″", "area_percent_of_strongest": 22, "kinetic_energy_and_motion": "O 62%, P 37%; stretches P–O"}, {"frequency_cm-1": 1003, "symmetry": "A′", "area_percent_of_strongest": 26, "kinetic_energy_and_motion": "O 61%, P 38%; stretches P–O"}, {"frequency_cm-1": 1010, "symmetry": "A′", "area_percent_of_strongest": 100, "kinetic_energy_and_motion": "O 76%, V 22%; stretches V–O"}, {"frequency_cm-1": 1038, "symmetry": "A″", "area_percent_of_strongest": 1, "kinetic_energy_and_motion": "O 82%; stretches V–O and P–O"}, {"frequency_cm-1": 1069, "symmetry": "A″", "area_percent_of_strongest": 2, "kinetic_energy_and_motion": "O 82%, V 15%; stretches V–O and P–O"}, {"frequency_cm-1": 1073, "symmetry": "A′", "area_percent_of_strongest": 40, "kinetic_energy_and_motion": "O 98%; stretches P–O"}, {"frequency_cm-1": 1160, "symmetry": "A″", "area_percent_of_strongest": 7, "kinetic_energy_and_motion": "O 70%, P 26%; stretches P–O"}], "optical_modes_by_where_symmetry_allows_them": {"Raman and infrared": "19A′ + 20A″"}, "mean_electronic_permittivity": 4.25}, "structure": {"cell": {"a": 7.241, "b": 6.946, "c": 7.253, "beta": 116.2}, "sites": [["V", "4a", 0, 0.2308, 0], ["P", "4a", 0.2084, 0.3753, 0.7094], ["O", "4a", 0.0482, 0.4936, 0.0433], ["O", "4a", 0.0989, 0.2445, 0.7983], ["O", "4a", 0.1932, 0.1548, 0.1932], ["O", "4a", 0.3059, 0.2461, 0.6056], ["O", "4a", 0.3739, 0.4956, 0.8789]], "relaxed_in": "r²SCAN", "starting_structure": "a calculated one from the Materials Project"}, "ground_state": {"method": "r²SCAN", "program": "dft", "energy_above_hull_meV_per_atom": 0, "magnetic_order": "none"}, "notes_on_the_results": {"notes": ["In the vibration at 1010 cm⁻¹, with the largest move of an atom taken as 0.1 Å, the first-order changes of length include −0.02 to +0.03 Å for P–O (1.52 to 1.55 Å long, and changing most at 1.53) and −0.02 to +0.13 Å for V–O (1.57 to 1.88 Å long, and changing most at 1.57).", "For the three strongest lines, the sites with at least 15% of the kinetic energy are: O3 (72%) and V (22%) in the A′ line at 1010 cm⁻¹; O2 (38%), O4 (26%) and O5 (20%) in the A′ line at 1073 cm⁻¹; O5 (48%) and P (35%) in the A′ line at 977 cm⁻¹. An element's sites are numbered in the structure's order.", "With a least direct gap of only 2.06 eV in r²SCAN, the Raman strengths are rough, and in our test a gap of 1.2 eV gave ZnO the wrong strongest line. They grow fast as a gap narrows, so any error in the gap shows in them, and a laser of 2.33 eV that is near the real gap, or above it, gives other strengths, by resonance.", "Polar modes are given at their transverse frequencies, with only the Raman area that is scattered within about 15 cm⁻¹ of those. Their longitudinal and oblique waves scatter at other frequencies, up to 1202 cm⁻¹, and are left out of the lines, the total and the shares."]}, "run_times": {"this_property": ["r²SCAN DFPT Γ-point phonons, permittivity and Born charges with their ground state (14 atoms, 96 k-points, further k-points of its own for the field's response): 2.8 min on 4 vCPUs (Intel Xeon 6975P-C).", "r²SCAN DFPT Raman tensors and χ⁽²⁾ with their ground state (14 atoms, 100 k-points, further k-points of its own for the field's response): 84 s on 16 vCPUs (AMD EPYC).", "Together these used 34 vCPU-minutes."]}}